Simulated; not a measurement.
{"series": "Core levels after adsorption of chlorinating gases on bare anatase TiO₂(101)", "what_changes": "the gas", "about": "These values are gathered from the members' own records, and the series may have further members that aren't given here. A pair of members is compared in the methods that have both. The methods disagree on it if two put it in opposite orders, each by more than any stated margin, and it's otherwise too close to tell if one is within that margin. Signs are counted likewise. A percentage is null where the mean size is within the margin. Agreement between methods doesn't show that they're right.", "quantities": [{"quantity": "Cl 2p3/2 binding energy from the clean face's vacuum level, in eV", "methods_and_checks": ["Plane-wave PAW DFT in VASP 6.6.1, as the difference of total energies with and without a core hole, corrected on a surface for the hole's periodic images. Each functional takes the same structure, which r²SCAN+rVV10 in our DFT code relaxed, mostly from a learned potential's proposal. Each element's binding energies are tied to one measured line, so the functionals' agreement on their size shows little, and it's their changes between members that test them. The runs have a frozen core, and on our test molecules r²SCAN's 2p shifts of Al, Si, P and S were on average 6 to 7% larger than all-electron PySCF's, by up to 0.6 eV, and some metals' were off by as large a share or more. A small shift whose initial- and final-state parts nearly cancel can be off by a larger one. A member with unlike atoms of an element gives the sort that its note names. Unless the quantity names an element, that atom can be of another element from one member to the next, as the one that binds comes first. Outside metals each face has its own zero, its vacuum level, so a change of binding energy between faces includes that of their potentials, and spectra wouldn't show it as it stands. Members can differ in their site and coverage, and their own records have the known errors."], "members": [{"member": "HCl", "note": "2p3/2 of Cl in HCl, bonded to H, and to Ti of the surface; its sort is unchecked against measurements", "r²SCAN": 205.62, "HSE06": 205.69, "PBEsol": 205.52}, {"member": "Cl2", "note": "2p3/2 of Cl in Cl2, bonded to Cl, and to Ti of the surface; its own record has a doubt; its sort is unchecked against measurements. Its energy was slow to settle, probably as electrons drifted into a level that the hole pulls down, so every functional's value may include some or all of that transfer.", "PBEsol": 206.68}]}, {"quantity": "shift of the named atom's line from the free molecule's, in eV", "methods_and_checks": ["Plane-wave PAW DFT in VASP 6.6.1, as the difference of total energies with and without a core hole, corrected on a surface for the hole's periodic images. Each functional takes the same structure, which r²SCAN+rVV10 in our DFT code relaxed, mostly from a learned potential's proposal. Each element's binding energies are tied to one measured line, so the functionals' agreement on their size shows little, and it's their changes between members that test them. The runs have a frozen core, and on our test molecules r²SCAN's 2p shifts of Al, Si, P and S were on average 6 to 7% larger than all-electron PySCF's, by up to 0.6 eV, and some metals' were off by as large a share or more. A small shift whose initial- and final-state parts nearly cancel can be off by a larger one. A member with unlike atoms of an element gives the sort that its note names. Unless the quantity names an element, that atom can be of another element from one member to the next, as the one that binds comes first. Outside metals each face has its own zero, its vacuum level, so a change of binding energy between faces includes that of their potentials, and spectra wouldn't show it as it stands. Members can differ in their site and coverage, and their own records have the known errors."], "members": [{"member": "HCl", "note": "2p3/2 of Cl in HCl, bonded to H, and to Ti of the surface; counted from free HCl's Cl bonded to H; its sort is unchecked against measurements", "r²SCAN": -1.77, "HSE06": -1.7, "PBEsol": -1.87}, {"member": "Cl2", "note": "2p3/2 of Cl in Cl2, bonded to Cl, and to Ti of the surface; counted from free Cl2's Cl bonded to Cl; its own record has a doubt; its sort is unchecked against measurements. Its energy was slow to settle, probably as electrons drifted into a level that the hole pulls down, so every functional's value may include some or all of that transfer.", "PBEsol": -1.23}]}, {"quantity": "shift from the substrate's own line, of a surface atom that the species has changed, in eV", "methods_and_checks": ["Plane-wave PAW DFT in VASP 6.6.1, as the difference of total energies with and without a core hole, corrected on a surface for the hole's periodic images. Each functional takes the same structure, which r²SCAN+rVV10 in our DFT code relaxed, mostly from a learned potential's proposal. Each element's binding energies are tied to one measured line, so the functionals' agreement on their size shows little, and it's their changes between members that test them. The runs have a frozen core, and on our test molecules r²SCAN's 2p shifts of Al, Si, P and S were on average 6 to 7% larger than all-electron PySCF's, by up to 0.6 eV, and some metals' were off by as large a share or more. A small shift whose initial- and final-state parts nearly cancel can be off by a larger one. A member with unlike atoms of an element gives the sort that its note names. Unless the quantity names an element, that atom can be of another element from one member to the next, as the one that binds comes first. Outside metals each face has its own zero, its vacuum level, so a change of binding energy between faces includes that of their potentials, and spectra wouldn't show it as it stands. Members can differ in their site and coverage, and their own records have the known errors."], "members": [{"member": "HCl", "note": "2p3/2 of surface Ti bonded to 5 O, and to Cl of the species; its sort is unchecked against measurements", "r²SCAN": -0.04, "HSE06": -0.09, "PBEsol": -0.03}, {"member": "Cl2", "note": "2p3/2 of surface Ti bonded to 5 O, and to Cl of the species; its sort is unchecked against measurements", "r²SCAN": -0.11, "HSE06": -0.16, "PBEsol": -0.1}], "agreement": {"margin": 0.1, "all methods": {"on_each_member's_sign": {"agree": 0, "disagree": 0, "too_close_to_tell": 2}, "on_each_pair's_order": {"agree": 0, "disagree": 0, "too_close_to_tell": 1}}, "HSE06 against r²SCAN": {"on_each_member's_sign": {"agree": 1, "disagree": 0, "too_close_to_tell": 1}, "on_each_pair's_order": {"agree": 0, "disagree": 0, "too_close_to_tell": 1}, "mean_difference": -0.05, "mean_absolute_difference_as_percent_of_the_mean_size": null, "mean_absolute_difference_in_changes_between_members_as_percent_of_their_mean_size": null}, "PBEsol against r²SCAN": {"on_each_member's_sign": {"agree": 0, "disagree": 0, "too_close_to_tell": 2}, "on_each_pair's_order": {"agree": 0, "disagree": 0, "too_close_to_tell": 1}, "mean_difference": 0.01, "mean_absolute_difference_as_percent_of_the_mean_size": null, "mean_absolute_difference_in_changes_between_members_as_percent_of_their_mean_size": null}}}]}